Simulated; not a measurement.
{"formula": "BaAgAuF6", "space_group": "C2", "property": "piezoelectric response", "method": {"name": "r²SCAN, from the Berry phases and stresses of strained cells, the Born charges and the vibrations at Γ, at 0 K", "program": "dft", "known_error": "In our tests of r²SCAN on three crystals like wurtzite, d₃₃ was 2 to 20% from the measured one, and a soft crystal's coefficients, or those whose electrons' and atoms' parts largely cancel, can be much further off."}, "notes": ["The coefficients are the independent ones of one domain, in Voigt's notation, with x along a and y in the plane of a and b. e is for a held strain, and d for a free crystal. Both change sign in the inverted crystal.", "The values leave out spin–orbit coupling.", "The remaining notes are on the crystal's structure and ground state.", "r²SCAN puts Cu's and Ag's filled d levels too high, so such a compound's gap is typically 1 to 2 eV too narrow, and can close."], "caution": "Some of these results are doubtful; see the notes after them.", "values": {"largest_longitudinal_e_C_per_m2": null, "largest_longitudinal_d_pC_per_N": null, "largest_shear_d_pC_per_N": null, "size_of_hydrostatic_d_pC_per_N": null, "largest_longitudinal_g_mV_m_per_N": null, "largest_thickness_coupling_k2_percent": null, "largest_shear_thickness_coupling_k2_percent": null, "largest_clamped_film_e31f_C_per_m2": null, "largest_harvesting_figure_GPa": null, "e_C_per_m2": null, "d_pC_per_N": null}, "structure": {"cell": {"a": 8.049, "b": 5.783, "c": 7.74, "beta": 120.33}, "sites": [["Ag", "2a", 0, 0, 0], ["Ba", "2b", 0, 0.7014, 0.5], ["Au", "2a", 0, 0.5026, 0], ["F", "4c", 0.134, 0.9891, 0.3207], ["F", "4c", 0.1599, 0.5063, 0.8777], ["F", "4c", 0.2217, 0.5043, 0.2668]], "relaxed_in": "r²SCAN", "starting_structure": "a calculated one from the Alexandria database"}, "ground_state": {"method": "r²SCAN", "program": "dft", "energy_above_hull_meV_per_atom": 73, "magnetic_order": "none"}, "notes_on_the_results": {"notes": ["The numbers that follow are only as calculated, and are too unsure to count as results. With the atoms free, the lowest eigenvalue of the elastic constants, which counts a shear's constant twice, is 0.3 GPa. That rests on the vibration at 80 cm⁻¹, a small error in which would change it greatly, so the calculation can't tell whether the crystal is mechanically stable.", "Piezoelectric stress coefficients, with x along a and y in the plane of a and b: e₁₄ = 0.20, e₁₆ = 0.18, e₂₁ = 0.24, e₂₂ = 0.31, e₂₃ = 0.32, e₂₅ = 0.16, e₃₄ = −0.04 and e₃₆ = −0.01 C/m². Strain coefficients, for a free crystal, as calculated but too unsure to count: d₁₄ = 1517, d₁₆ = 307, d₂₁ = 0.8, d₂₂ = 5.1, d₂₃ = 2.1, d₂₅ = 13.5, d₃₄ = −302 and d₃₆ = −49.2 pC/N.", "Elastic constants, with the atoms free and no field: C₁₁ = 89.9, C₁₂ = 11.1, C₁₃ = 41.8, C₂₂ = 50.5, C₂₃ = 13.8, C₃₃ = 103, C₄₄ = 0.2, C₅₅ = 11.5, C₆₆ = 2.3, C₁₅ = 1.8, C₂₅ = 1.5, C₃₅ = 0.0 and C₄₆ = −0.3 GPa.", "The longitudinal e is largest in size along (x, y, z) = (0.58, 0.74, 0.35), at +0.40 C/m². Of that, −0.04 comes from the electrons with the atoms held, and +0.44 from the atoms' shifts.", "A plate's most nearly longitudinal thickness vibration has a coupling k² of up to 5.5%, with the plate's normal along (x, y, z) = (0.45, 0.80, 0.40). Along it, the static permittivity with the cell held is 7.8, and the stiffness against stretching is 39 GPa. A shear thickness vibration's k² is too unsure to count as a result, since a small error in the forces would change it by more than a quarter.", "In a film that its substrate holds in the plane, the transverse coefficient e₃₁,f, which is the charge on its faces for a stretch in the plane, is up to 0.61 C/m² in size, with the film's normal along (x, y, z) = (0.82, 0.16, 0.56). With that normal, e₃₁,f is −0.61 C/m² for a stretch along (x, y, z) = (0.00, 0.96, −0.27), against −0.04 for one across that. Of the −0.61, +0.09 comes from the electrons with the atoms held, and −0.70 from the atoms' shifts. Its square over the permittivity is too unsure to count as a result, since a small error in the forces would change that by more than a quarter.", "The strain coefficients d are too unsure to count one by one, since together they would change by more than a quarter with C₁₁, C₂₂, … C₆₆ each 1 GPa stiffer and the vibrations stiffer by their likely error. Most of that change comes from the elastic constants. So stiffened, the largest longitudinal d would be 39.4 pC/N, a plate's largest voltage coefficient g would be 413 mV m/N and the largest shear coefficient would be 131 pC/N. The hydrostatic coefficient, which is the polarisation that an equal pressure on all sides gives, is less sensitive, and is 7.9 pC/N in size. For a field along the polar axis, in whichever sense gives the larger result, the least of the three principal strain coefficients is −5.6 pC/N.", "Those oversensitive figures came out as follows: the shear k² 25.1%, e₃₁,f²/ε 4.7 GPa, the largest longitudinal d 310.5 pC/N, a plate's largest g 2271.6 mV m/N and the largest shear coefficient 1577.0 pC/N.", "The remaining notes are on the crystal's structure and ground state.", "The crystal's relaxation began in space group P1 with 9 atoms in the primitive cell, and ended within 0.03 Å of the higher symmetry of space group C2."]}, "run_times": {"this_property": ["r²SCAN DFPT Γ-point phonons, permittivity and Born charges with their ground state (9 atoms, 196 k-points, further k-points of its own for the field's response): 73 s on 16 vCPUs (AMD EPYC).", "r²SCAN single point with Berry-phase polarisation, 13 runs (9 atoms, 567 k-points): 15 to 50 s each on 16 vCPUs, summing to 4.3 min.", "Together these used 88 vCPU-minutes."]}}